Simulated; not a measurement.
{"series": "Core levels after a step on several surfaces: first HfI₄ binds at X–H and loses I as HI; and in this step H₂O replaces the grafted group's I with OH, releasing HI", "what_changes": "the surface", "about": "These values are gathered from the members' own records, and the series may have further members that aren't given here. A pair of members is compared in the methods that have both. The methods disagree on it if two put it in opposite orders, each by more than any stated margin, and it's otherwise too close to tell if one is within that margin. Signs are counted likewise. A percentage is null where the mean size is within the margin. Agreement between methods doesn't show that they're right.", "quantities": [{"quantity": "Hf 4f7/2 binding energy from the clean face's vacuum level, in eV", "methods_and_checks": ["Plane-wave PAW DFT in VASP 6.6.1, as the difference of total energies with and without a core hole, corrected on a surface for the hole's periodic images. Each functional takes the same structure, which r²SCAN+rVV10 in our DFT code relaxed, mostly from a learned potential's proposal. Each element's binding energies are tied to one measured line, so the functionals' agreement on their size shows little, and it's their changes between members that test them. The runs have a frozen core, and on our test molecules r²SCAN's 2p shifts of Al, Si, P and S were on average 6 to 7% larger than all-electron PySCF's, by up to 0.6 eV, and some metals' were off by as large a share or more. A small shift whose initial- and final-state parts nearly cancel can be off by a larger one. A member with unlike atoms of an element gives the sort that its note names. Unless the quantity names an element, that atom can be of another element from one member to the next, as the one that binds comes first. Outside metals each face has its own zero, its vacuum level, so a change of binding energy between faces includes that of their potentials, and spectra wouldn't show it as it stands. Members can differ in their site and coverage, and their own records have the known errors."], "members": [{"member": "hydroxylated monoclinic HfO₂(-111), with 2.3 terminal OH and 2.3 bridging OH per nm²", "note": "4f7/2 of Hf in HHfI2O, bonded to O and 2 I, and to 3 O of the surface; its sort is unchecked against measurements", "r²SCAN": 21.86, "HSE06": 21.9, "PBEsol": 21.48}, {"member": "α-cristobalite SiO₂(101) with 4.9 single silanols per nm²", "note": "4f7/2 of Hf in HHfI2O, bonded to O and 2 I, and to 2 O of the surface; its sort is unchecked against measurements", "r²SCAN": 22.93, "HSE06": 22.97, "PBEsol": 22.55}], "agreement": {"margin": 0.1, "all methods": {"on_each_member's_sign": {"agree": 2, "disagree": 0}, "on_each_pair's_order": {"agree": 1, "disagree": 0}}, "HSE06 against r²SCAN": {"on_each_member's_sign": {"agree": 2, "disagree": 0}, "on_each_pair's_order": {"agree": 1, "disagree": 0}, "mean_difference": 0.04, "mean_absolute_difference_as_percent_of_the_mean_size": 0.2, "mean_absolute_difference_in_changes_between_members_as_percent_of_their_mean_size": 0.0}, "PBEsol against r²SCAN": {"on_each_member's_sign": {"agree": 2, "disagree": 0}, "on_each_pair's_order": {"agree": 1, "disagree": 0}, "mean_difference": -0.38, "mean_absolute_difference_as_percent_of_the_mean_size": 1.7, "mean_absolute_difference_in_changes_between_members_as_percent_of_their_mean_size": 0.0}}}, {"quantity": "I 3d5/2 binding energy from the clean face's vacuum level, in eV", "methods_and_checks": ["Plane-wave PAW DFT in VASP 6.6.1, as the difference of total energies with and without a core hole, corrected on a surface for the hole's periodic images. Each functional takes the same structure, which r²SCAN+rVV10 in our DFT code relaxed, mostly from a learned potential's proposal. Each element's binding energies are tied to one measured line, so the functionals' agreement on their size shows little, and it's their changes between members that test them. The runs have a frozen core, and on our test molecules r²SCAN's 2p shifts of Al, Si, P and S were on average 6 to 7% larger than all-electron PySCF's, by up to 0.6 eV, and some metals' were off by as large a share or more. A small shift whose initial- and final-state parts nearly cancel can be off by a larger one. A member with unlike atoms of an element gives the sort that its note names. Unless the quantity names an element, that atom can be of another element from one member to the next, as the one that binds comes first. Outside metals each face has its own zero, its vacuum level, so a change of binding energy between faces includes that of their potentials, and spectra wouldn't show it as it stands. Members can differ in their site and coverage, and their own records have the known errors."], "members": [{"member": "hydroxylated monoclinic HfO₂(-111), with 2.3 terminal OH and 2.3 bridging OH per nm²", "note": "3d5/2 of I in HHfI2O, bonded to Hf, and to Hf of the surface; its sort is unchecked against measurements", "r²SCAN": 624.26, "HSE06": 624.3, "PBEsol": 624.32}, {"member": "α-cristobalite SiO₂(101) with 4.9 single silanols per nm²", "note": "3d5/2 of I in HHfI2O, bonded to Hf; its sort is unchecked against measurements", "r²SCAN": 625.32, "HSE06": 625.37, "PBEsol": 625.37}], "agreement": {"margin": 0.1, "all methods": {"on_each_member's_sign": {"agree": 2, "disagree": 0}, "on_each_pair's_order": {"agree": 1, "disagree": 0}}, "HSE06 against r²SCAN": {"on_each_member's_sign": {"agree": 2, "disagree": 0}, "on_each_pair's_order": {"agree": 1, "disagree": 0}, "mean_difference": 0.045, "mean_absolute_difference_as_percent_of_the_mean_size": 0.0, "mean_absolute_difference_in_changes_between_members_as_percent_of_their_mean_size": 0.9}, "PBEsol against r²SCAN": {"on_each_member's_sign": {"agree": 2, "disagree": 0}, "on_each_pair's_order": {"agree": 1, "disagree": 0}, "mean_difference": 0.055, "mean_absolute_difference_as_percent_of_the_mean_size": 0.0, "mean_absolute_difference_in_changes_between_members_as_percent_of_their_mean_size": 0.9}}}, {"quantity": "O 1s binding energy from the clean face's vacuum level, in eV", "methods_and_checks": ["Plane-wave PAW DFT in VASP 6.6.1, as the difference of total energies with and without a core hole, corrected on a surface for the hole's periodic images. Each functional takes the same structure, which r²SCAN+rVV10 in our DFT code relaxed, mostly from a learned potential's proposal. Each element's binding energies are tied to one measured line, so the functionals' agreement on their size shows little, and it's their changes between members that test them. The runs have a frozen core, and on our test molecules r²SCAN's 2p shifts of Al, Si, P and S were on average 6 to 7% larger than all-electron PySCF's, by up to 0.6 eV, and some metals' were off by as large a share or more. A small shift whose initial- and final-state parts nearly cancel can be off by a larger one. A member with unlike atoms of an element gives the sort that its note names. Unless the quantity names an element, that atom can be of another element from one member to the next, as the one that binds comes first. Outside metals each face has its own zero, its vacuum level, so a change of binding energy between faces includes that of their potentials, and spectra wouldn't show it as it stands. Members can differ in their site and coverage, and their own records have the known errors."], "members": [{"member": "hydroxylated monoclinic HfO₂(-111), with 2.3 terminal OH and 2.3 bridging OH per nm²", "note": "1s of O in HHfI2O, bonded to H and Hf, and to Hf of the surface; its sort is unchecked against measurements", "r²SCAN": 536.92, "HSE06": 536.92, "PBEsol": 536.9}, {"member": "α-cristobalite SiO₂(101) with 4.9 single silanols per nm²", "note": "1s of O in HHfI2O, bonded to H and Hf; its sort is unchecked against measurements", "r²SCAN": 537.86, "HSE06": 537.85, "PBEsol": 537.87}], "agreement": {"margin": 0.1, "all methods": {"on_each_member's_sign": {"agree": 2, "disagree": 0}, "on_each_pair's_order": {"agree": 1, "disagree": 0}}, "HSE06 against r²SCAN": {"on_each_member's_sign": {"agree": 2, "disagree": 0}, "on_each_pair's_order": {"agree": 1, "disagree": 0}, "mean_difference": -0.005, "mean_absolute_difference_as_percent_of_the_mean_size": 0.0, "mean_absolute_difference_in_changes_between_members_as_percent_of_their_mean_size": 1.1}, "PBEsol against r²SCAN": {"on_each_member's_sign": {"agree": 2, "disagree": 0}, "on_each_pair's_order": {"agree": 1, "disagree": 0}, "mean_difference": -0.005, "mean_absolute_difference_as_percent_of_the_mean_size": 0.0, "mean_absolute_difference_in_changes_between_members_as_percent_of_their_mean_size": 3.2}}}, {"quantity": "shift from the substrate's own line, of a surface atom that the species has changed, in eV", "methods_and_checks": ["Plane-wave PAW DFT in VASP 6.6.1, as the difference of total energies with and without a core hole, corrected on a surface for the hole's periodic images. Each functional takes the same structure, which r²SCAN+rVV10 in our DFT code relaxed, mostly from a learned potential's proposal. Each element's binding energies are tied to one measured line, so the functionals' agreement on their size shows little, and it's their changes between members that test them. The runs have a frozen core, and on our test molecules r²SCAN's 2p shifts of Al, Si, P and S were on average 6 to 7% larger than all-electron PySCF's, by up to 0.6 eV, and some metals' were off by as large a share or more. A small shift whose initial- and final-state parts nearly cancel can be off by a larger one. A member with unlike atoms of an element gives the sort that its note names. Unless the quantity names an element, that atom can be of another element from one member to the next, as the one that binds comes first. Outside metals each face has its own zero, its vacuum level, so a change of binding energy between faces includes that of their potentials, and spectra wouldn't show it as it stands. Members can differ in their site and coverage, and their own records have the known errors."], "members": [{"member": "hydroxylated monoclinic HfO₂(-111), with 2.3 terminal OH and 2.3 bridging OH per nm²", "note": "1s of surface O bonded to H and Hf, and to Hf of the species; its sort is unchecked against measurements", "r²SCAN": 1.55, "HSE06": 1.56, "PBEsol": 1.41}, {"member": "α-cristobalite SiO₂(101) with 4.9 single silanols per nm²", "note": "1s of surface O bonded to Si, and to Hf of the species; its sort is unchecked against measurements", "r²SCAN": -0.74, "HSE06": -0.73, "PBEsol": -0.69}], "agreement": {"margin": 0.1, "all methods": {"on_each_member's_sign": {"agree": 2, "disagree": 0}, "on_each_pair's_order": {"agree": 1, "disagree": 0}}, "HSE06 against r²SCAN": {"on_each_member's_sign": {"agree": 2, "disagree": 0}, "on_each_pair's_order": {"agree": 1, "disagree": 0}, "mean_difference": 0.01, "mean_absolute_difference_as_percent_of_the_mean_size": 0.9, "mean_absolute_difference_in_changes_between_members_as_percent_of_their_mean_size": 0.0}, "PBEsol against r²SCAN": {"on_each_member's_sign": {"agree": 2, "disagree": 0}, "on_each_pair's_order": {"agree": 1, "disagree": 0}, "mean_difference": -0.045, "mean_absolute_difference_as_percent_of_the_mean_size": 8.3, "mean_absolute_difference_in_changes_between_members_as_percent_of_their_mean_size": 8.3}}}]}